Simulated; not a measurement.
{"formula": "Sr2Cu2ZnO2Se2", "space_group": "I4/mmm", "property": "Seebeck coefficient against doping and temperature", "of": {"carriers": "electrons"}, "method": {"name": "Boltzmann equation at a constant relaxation time, on HSE06's bands with spin–orbit coupling, as our own script fitted them to its levels and r²SCAN's", "program": "The DFT code and BoltzTraP2 26.3.1", "known_error": "In our only tests with gaps over 1 eV in r²SCAN, on three oxides and TiCoSb, whose gaps reach 2.2 eV, it fell short of all 14 measured coefficients, typically by a third. Our checks add no k-points between the lines that a note describes, so a value can occasionally be off by several times what they show, above all where many bands cross near an edge, as in a supercell."}, "notes": ["Each mass is that of one parabolic band with as many electrons and the same conductivity or Seebeck coefficient.", "The values without an axis are for grains of all orientations side by side.", "While one sign of carrier conducts, the coefficient depends on how the relaxation time changes with energy, and not on its length. The second set of values has scattering in proportion to the density of states, which in doped crystals missed measurements by more, nearly always falling short, and sometimes had the wrong sign.", "The highest power factor is sought among the dopings of 10¹⁷ to 10²¹ per cm³ that give the coefficient the carriers' own sign, and leave the Fermi level within 0.5 eV of the gap.", "Doping only moves the Fermi level in the static crystal's bands, which is crude at 10²¹ per cm³. Phonon drag and polarons are left out, and whether the crystal can be so doped or so heated isn't calculated.", "The remaining notes are on the crystal's structure and ground state.", "r²SCAN binds monovalent Cu in oxides too weakly against divalent Cu and the metal, by about 0.1 eV for each Cu atom in our test against measurement. So it makes Cu₂O unstable against CuO and Cu, though the real one is stable.", "r²SCAN puts Cu's and Ag's filled d levels too high, so such a compound's gap is typically 0.6 to 1.1 eV too narrow, and can close."], "caution": "Some of these results are doubtful; see the notes after them.", "values": {"net_doping_per_cm3": [1e+18, 1e+19, 1e+20, 1e+21], "seebeck_coefficient_microvolt_per_K": {"300 K": [-284, -114, -30, null], "600 K": [-374, -187, -59, null], "900 K": [-429, -237, -87, null]}, "seebeck_coefficient_with_scattering_by_density_of_states_microvolt_per_K": {"300 K": [-239, -78, -12, null], "600 K": [-323, -140, -27, null], "900 K": [-374, -184, -43, null]}, "seebeck_coefficient_by_axis_microvolt_per_K": {"a": {"300 K": [-284, -113, -30, null], "600 K": [-373, -187, -59, null], "900 K": [-428, -237, -87, null]}, "c": {"300 K": [-285, -114, -30, null], "600 K": [-375, -188, -60, null], "900 K": [-430, -238, -87, null]}}, "conductivity_over_relaxation_time_1e18_per_ohm_m_s": {"300 K": [0.14, 1.4, 11, null], "600 K": [0.13, 1.3, 11, null], "900 K": [0.13, 1.2, 11, null]}, "conductivity_over_relaxation_time_by_axis_1e18_per_ohm_m_s": {"a": {"300 K": [0.13, 1.3, 10, null], "600 K": [0.13, 1.2, 10, null], "900 K": [0.12, 1.2, 9.9, null]}, "c": {"300 K": [0.16, 1.5, 13, null], "600 K": [0.15, 1.5, 12, null], "900 K": [0.14, 1.4, 12, null]}}, "undoped_seebeck_coefficient_microvolt_per_K": {"900 K": -730}, "undoped_seebeck_coefficient_with_scattering_by_density_of_states_microvolt_per_K": {"900 K": -1038}, "undoped_seebeck_coefficient_by_axis_microvolt_per_K": {"a": {"900 K": -556}, "c": {"900 K": -1101}}, "undoped_conductivity_over_relaxation_time_1e18_per_ohm_m_s": {"900 K": 5.4e-05}, "undoped_conductivity_over_relaxation_time_by_axis_1e18_per_ohm_m_s": {"a": {"900 K": 5.5e-05}, "c": {"900 K": 5.2e-05}}, "undoped_carriers_of_each_sign_per_cm3": {"900 K": 360000000000000.0}, "fermi_level_above_the_conduction_band_bottom_eV": {"300 K": [-0.02, 0.08, 0.35, null], "600 K": [-0.09, 0.05, 0.34, null], "900 K": [-0.19, 0.0, 0.33, null]}, "conductivity_mass_in_electron_masses": {"300 K": [0.2, 0.21, 0.26, null], "600 K": [0.21, 0.22, 0.26, null], "900 K": [0.22, 0.23, 0.27, null]}, "seebeck_mass_in_electron_masses": {"300 K": [0.19, 0.2, 0.21, null], "600 K": [0.2, 0.2, 0.22, null], "900 K": [0.2, 0.2, 0.22, null]}, "highest_power_factor_over_relaxation_time_1e10_W_per_m_K2_s": {"300 K": 1.8, "600 K": 4.9, "900 K": 8.7}, "doping_at_that_power_factor_per_cm3": {"300 K": 7e+18, "600 K": 2e+19, "900 K": 4e+19}, "seebeck_coefficient_at_that_power_factor_microvolt_per_K": {"300 K": -133, "600 K": -136, "900 K": -135}, "gap_of_these_bands_eV": 1.86}, "structure": {"cell": {"a": 4.051, "c": 18.444}, "sites": [["Sr", "4e", 0, 0, 0.4121], ["Cu", "4d", 0, 0.5, 0.25], ["Zn", "2a", 0, 0, 0], ["O", "4c", 0, 0.5, 0], ["Se", "4e", 0, 0, 0.1699]], "relaxed_in": "r²SCAN", "starting_structure": "a calculated one from the Alexandria database"}, "ground_state": {"method": "r²SCAN", "program": "dft", "energy_above_hull_meV_per_atom": 20, "magnetic_order": "none"}, "notes_on_the_results": {"notes": ["The bands are r²SCAN's, corrected by a fit to HSE06's own levels at 37 k-points. Near the edges the fit misses a point that is left out of it by about 2 meV, on average.", "The bands have a gap of 1.86 eV, against a gap of 1.10 eV in r²SCAN with spin–orbit coupling.", "Within 0.3 eV of their bottom, the conduction bands have minima at Γ (one valley).", "The sums count the calculated bands' states within 1.2 eV of the band edges, with BoltzTraP2's limit on the Fermi function's argument (fd._FD_XMAX) set to 60. For the second set, our script finds the mean squared velocity at each energy in bins of 0.005 meV, on up to eight randomly shifted k-meshes.", "BoltzTraP2 interpolated the bands from 244 k-points that symmetry leaves distinct, and misses further points near the edges by about 1 meV. The crystal's lattice planes lie up to 9.2 Å apart, so each k-point near a band edge was put on a line of 12 across the zone, at right angles to those planes. As a check, the sums were repeated with lines of half as many, and with a Fourier series that is smoother from one line to the next, each time with other random shifts. That changes the given tables of Seebeck coefficients and conductivities by 2% or less, with a coefficient's size taken as at least 86 μV/K and at most 500.", "The undoped values hang on the gap, and the coefficient above all on the assumption that electrons and holes have the same relaxation time. At 900 K they hold only for a perfect crystal, since a real one's defects can outnumber so few carriers. At 300 and 600 K so few carriers cross the gap that they aren't given.", "A null Seebeck coefficient at one doping is where the Fermi level would lie over 0.5 eV beyond the gap, which wasn't calculated."]}, "run_times": {"this_property": ["r²SCAN+SOC single point with band energies, 3 runs (9 atoms, 64 k-points): from 7 s (bands at 40 k-points) to 20 s (bands at 68 k-points) on 16 vCPUs, summing to 38 s.", "r²SCAN+SOC single point with band energies, 3 runs (9 atoms, 64 k-points): from 20 s (bands at 3 k-points) to 28 s (bands at 15 k-points) on 4 vCPUs (Intel Xeon), summing to 70 s.", "Gaussian-process model of a hybrid's correction to the bands, 3 runs: 1 to 2 s each on 4 vCPUs (AMD EPYC), summing to 4 s.", "HSE06+SOC single point with band energies, 2 runs (9 atoms, 25 k-points, light settings): 23 s (bands at 13 k-points) and 44 s (bands at 18 k-points) on 16 vCPUs.", "r²SCAN+SOC single point with band energies, 2 runs (9 atoms, 64 k-points): 31 s (bands at 68 k-points) and 35 s (bands at 67 k-points) on 16 vCPUs (Intel Xeon).", "BoltzTraP2, band interpolation and Boltzmann transport, 3 runs (9 atoms, 5 bands): from 10 s (244 irreducible k-points) to 15 s (186 irreducible k-points) on 4 vCPUs (AMD EPYC), summing to 40 s.", "BoltzTraP2, band interpolation and search for valleys (9 atoms, 5 bands, 115 irreducible k-points): 7 s on 4 vCPUs (AMD EPYC).", "Together these used 54 vCPU-minutes."]}}